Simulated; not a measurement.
{"formula": "CoRu3Ga4", "space_group": "P4/mmm", "property": "plasma frequency and Fermi velocity", "method": {"name": "r²SCAN", "program": "The DFT code and BoltzTraP2 26.3.1", "known_error": "In our tests on 28 metals, its plasma frequencies missed the measured ones by 13% in the median and were mostly too high, most of all in the magnets Fe and FeSn, at 1.7 and 2.6 times the measured."}, "notes": ["BoltzTraP2 interpolated the bands from 16600 irreducible k-points. The sums over the Fermi surface are at 300 K, without spin–orbit coupling, averaged over magnetic domains. The plasma frequency is Drude's, unscreened. All electrons are taken to have one mean free path λ, which isn't calculated. Correlations that make electrons heavier are left out.", "These are the figures of the magnetic order that is given, and can change much with that order.", "The remaining notes are on the crystal's structure and ground state.", "r²SCAN puts the magnetic metals Cr, Fe and Co too low in energy beside many of their compounds, so one that has been made can seem unstable, most of all where that element is among its competing phases.", "r²SCAN can give a metal moments that are too large, or that the real one lacks, and can choose the wrong order."], "caution": "The crystal's structure or ground state is in some doubt; see the notes after the results.", "values": {"plasma_frequency_eV": 5.09, "rms_fermi_velocity_1e5_m_per_s": 4.03, "resistivity_times_mean_free_path_1e-16_ohm_m2": 9.3, "lowest_plasma_frequency_eV": 3.77, "highest_plasma_frequency_eV": 5.64, "resistivity_times_mean_free_path_along_best_axis_1e-16_ohm_m2": 7.78, "resistivity_times_mean_free_path_along_worst_axis_1e-16_ohm_m2": 15.3}, "structure": {"cell": {"a": 2.976, "c": 11.815}, "sites": [["Co", "1a", 0, 0, 0], ["Ru", "1b", 0, 0, 0.5], ["Ru", "2g", 0, 0, 0.2427], ["Ga", "2h", 0.5, 0.5, 0.1177], ["Ga", "2h", 0.5, 0.5, 0.372]], "relaxed_in": "r²SCAN", "starting_structure": "a calculated one from the Alexandria database"}, "ground_state": {"method": "r²SCAN", "program": "dft", "energy_above_hull_meV_per_atom": 43, "magnetic_order": "antiferromagnetic"}, "notes_on_the_results": {"notes": ["The plasma frequency is 5.64 eV in the ab plane and 3.77 along c, with a root mean square of 5.09. On their own k-mesh, these sums have 0.80 states per eV and atom at the Fermi level.", "The resistivity times λ is 7.78 × 10⁻¹⁶ Ω m² in the ab plane and 15.3 along c, with a harmonic mean of 9.30.", "The remaining notes are on the crystal's structure and ground state.", "In its magnetic order, a distortion strains the crystal by up to 0.5%, which is averaged out in the structure that is given."]}, "run_times": {"this_property": ["r²SCAN single point with band energies, 68 runs (16 atoms, 432 k-points, spin-polarised): from 32 s (bands at 78 k-points) to 78 s (bands at 320 k-points) on 16 vCPUs (AMD EPYC), summing to 66 min.", "BoltzTraP2, band interpolation and Boltzmann transport, 5 runs (16 atoms, 28 bands): from 12 s (78 irreducible k-points) to 98 s (2,970 irreducible k-points) on 4 vCPUs (AMD EPYC), summing to 2.9 min.", "BoltzTraP2, band interpolation and Boltzmann transport, 2 runs (16 atoms, 28 bands): 12 min (8,280 irreducible k-points) and 21 min (16,600 irreducible k-points) on 32 vCPUs (AMD EPYC).", "Together these used 35 vCPU-hours."]}}